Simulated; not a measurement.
{"formula": "NiCr2Se4", "space_group": "C2/m", "property": "band gap and magnetic moments under pressure", "method": {"name": "r²SCAN, from cells of slightly less and more volume with the shape and atoms relaxed, at 0 K", "program": "dft", "known_error": "In our tests of r²SCAN on nine mostly stiff crystals without moments, the gap's dE/d ln V was on average 1.0 eV from the measured one and its dE/dP 7 meV per GPa, though a soft crystal's error per GPa can be many times that, and those tests say nothing of a magnet's slopes."}, "notes": ["The remaining notes are on the crystal's structure and ground state.", "r²SCAN's large moments can open a gap in a chalcogenide or pnictide of Fe, Co or Ni that is really a metal, as FeSe is, though a real gap may also be over twice as wide.", "r²SCAN can choose the wrong magnetic order, or give one to a crystal that really has none."], "values": {"gap_slope_with_pressure_meV_per_GPa": -31.9, "gap_slope_with_log_volume_eV": 2.19, "least_direct_gap_slope_with_log_volume_eV": 1.75, "log_moment_slope_with_log_volume": 0.46, "hydrostatic_bulk_modulus_GPa": 68.6}, "structure": {"cell": {"a": 13.06, "b": 3.639, "c": 6.237, "beta": 117.44}, "sites": [["Ni", "2a", 0, 0, 0], ["Cr", "4i", 0.2597, 0, 0.2793], ["Se", "4i", 0.1196, 0, 0.4489], ["Se", "4i", 0.3672, 0, 0.0248]], "relaxed_in": "r²SCAN", "starting_structure": "a calculated one from the Materials Project"}, "ground_state": {"method": "r²SCAN", "program": "dft", "energy_above_hull_meV_per_atom": 4, "band_gap_eV": 0.25, "magnetic_order": "antiferromagnetic"}, "notes_on_the_results": {"notes": ["With 1% less and more volume (steps of 0.01 in ln V), and the shape and atoms relaxed, in the same magnetic order, the pressure changes by +0.70 and −0.68 GPa, which is a bulk modulus of 68.6 GPa. Each 1% of volume changes a by 0.42%, b by 0.28% and c by 0.35%, and the angles too.", "The r²SCAN gap changes by −22 meV when squeezed and by +21 meV when stretched, so dE/d ln V is 2.19 eV and dE/dP is −31.9 meV per GPa.", "The least direct gap changes by −18 meV when squeezed and by +17 meV when stretched, so its dE/d ln V is 1.75 eV and its dE/dP is −25.5 meV per GPa.", "The integral of the spin density's size, which is 1.18 μB per atom, changes by −0.47% when squeezed and by +0.46% when stretched, so d ln m/d ln V is 0.46."]}, "run_times": {"this_property": ["r²SCAN relaxation in a fixed cell, 7 runs (14 atoms, 180 k-points, spin-polarised): from 21 s (1 step) to 44 s (4 steps) on 16 vCPUs (AMD EPYC), summing to 3.9 min.", "r²SCAN single point with band energies, 3 runs (14 atoms, 180 k-points, bands at 157 k-points, spin-polarised): 39 to 48 s each on 16 vCPUs (AMD EPYC), summing to 2.2 min.", "Together these used 98 vCPU-minutes."]}}